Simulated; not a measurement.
{"formula": "BaIrP", "space_group": "Cmce", "property": "electric field gradients and quadrupole couplings", "method": {"name": "r²SCAN", "program": "dft", "known_error": "These runs use's own PAW data, which differ from the ground state's."}, "notes": ["The gradients are for atoms at rest. Vzz is the tensor's principal value of largest size. A coupling is the size of eQVzz/h, for the isotope's tabulated quadrupole moment Q (Stone, IAEA, INDC(NDS)-0833, 2021).", "Spin–orbit coupling is left out, which can move the gradients at and beside Ir. In our tests it moved some heavy elements' by next to nothing, and Bi's in Bi₂Se₃ by over half."], "caution": "Some of these results are doubtful; see the notes after them.", "values": {"sites": {"Ba": {"Vzz_1e21_V_per_m2": -3.25, "asymmetry": 0.69, "isotope": "137Ba", "quadrupole_coupling_size_MHz": 18.5, "highest_NQR_line_MHz": 9.98}, "Ir": {"Vzz_1e21_V_per_m2": 47.4, "asymmetry": 0.06, "Vzz_axis": "along a", "isotope": "191Ir", "quadrupole_coupling_size_MHz": 935, "highest_NQR_line_MHz": 468}, "P": {"Vzz_1e21_V_per_m2": 6.7, "asymmetry": 0.79}}}, "structure": {"cell": {"a": 10.009, "b": 7.709, "c": 7.709}, "sites": [["Ba", "8d", 0.1815, 0, 0], ["Ir", "8f", 0, 0.1238, 0.3764], ["P", "8f", 0, 0.171, 0.6715]], "relaxed_in": "r²SCAN", "starting_structure": "a guess, made by putting other elements into another crystal's structure, and relaxing or resizing it with learned potentials"}, "ground_state": {"method": "r²SCAN", "program": "dft", "energy_above_hull_meV_per_atom": 0, "magnetic_order": "none"}, "notes_on_the_results": {"notes": ["By Löwdin's projections in the DFT code, Ir's d orbitals hold 8.08 electrons, and dxy + dx²−y² − (dxz + dyz)/2 − dz² is −0.22, with z along the axis of Vzz. These counts move charge from anions to cations, so they compare only between sites with like neighbours, and to about 0.03 electron. A positive imbalance makes Vzz more positive, but uneven p orbitals, which aren't counted, often outweigh it.", "The gradient at Ir is less sure than the known error says.", "At Ba and P, a coarser mesh of k-points may change the gradient by up to a quarter, or by 0.04 × 10²¹ V/m² where it is small."]}, "run_times": {"this_property": ["r²SCAN single point with electric field gradients (12 atoms, 700 k-points): 43 s on 4 vCPUs (Intel Xeon).", "r²SCAN single point with electric field gradients on a coarser k-mesh as a check (12 atoms, 300 k-points): 39 s on 4 vCPUs (Intel Xeon).", "r²SCAN single point (12 atoms, 300 k-points): 14 s on 16 vCPUs (AMD EPYC).", "Together these used 9.2 vCPU-minutes."]}}